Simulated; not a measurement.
{"material": "amorphous Si₅₄N₄₆ at 2.385 g/cm³", "family": "covalent amorphous films", "design": {"base": "Si", "second": "N", "second_percent": 46, "third": null, "third_percent": 0, "fourth": null, "fourth_percent": 0, "packing": 84}, "nominal_atomic_percent": {"N": 46.0, "Si": 54.0}, "method": "One cell of this glass, which learned potentials quenched from the melt and DFT then relaxed. One cell's values scatter about the glass's. Springs hindered gas molecules from forming while it was hot, and where there is Si they also hinder any O from bonding to C or H. The density is an input. So fast a quench leaves far more dangling bonds than a real film has, and the composition may really crystallise or unmix. VASP then calculated the cells in r²SCAN+rVV10 at one k-point, without spin. A cell counts as relaxed if no force is over 0.15 eV/Å. A learned potential proposes how the ions follow a strain or a field, and directions in which it slides are pinned. That can leave one cell's modulus a fifth too high. The moduli are Voigt's averages, an upper bound. Neighbours are counted within 0.4 Å of the sum of their covalent radii but not across four-membered rings, and their means are over the atoms other than hydrogen. The mean bond length averages each kind of bond's median, and leaves out bonds to hydrogen. The formation energy is from the elements' crystals and molecules, whose runs had their own cutoff and k-meshes, with no correction. The electrons' responses are plain r²SCAN's. The spectrum is of independent electrons on a finer mesh, with the empty bands raised by HSE06's shift. The index is at 633 nm, from ε∞ in a finite field, with that spectrum's dispersion. A defect's absorption can pull a cell's index below √ε∞.", "check_against_measurements": {"summary": "Against measurements on deposited films, at their measured densities, this method's mean error, and its root-mean-square error in a change, were: Young's modulus 15% high and 31% (9 cases, and 4 with no value); index 31% high and 76% (10 cases, and 7 with no value); dielectric constant κ 4% low and 23% (13 cases, and 1 with no value). Over amorphous materials of all sorts, they were 1% high and 2% for 50 bond lengths, and 1% high and 13% for 53 coordination numbers. The index did no better than predicting no change. No formation energy or thermal conductivity was compared.", "properties": {"Young's modulus": {"bar": "missed, with an error in a change of 31%, against a bar of 22% and 143% for predicting no change", "least_change_taken_as_resolved": "37%"}, "dielectric constant κ": {"bar": "missed, with an error in a change of 23%, against a bar of 15% and 40% for predicting no change", "least_change_taken_as_resolved": "27%"}, "mean bond length": {"bar": "missed, with an error in a change of 2.7% among films, against a bar of 2% and 22% for predicting no change", "least_change_taken_as_resolved": "4%"}, "mean coordination number": {"bar": "missed, with an error in a change of 13% (15% among films), against a bar of 10% and 69% for predicting no change", "least_change_taken_as_resolved": "17%"}}, "failed": {"refractive index": "an error in a change of 76%, against a bar of 3.5% and 18% for predicting no change"}}, "atoms_in_the_cell": {"N": 46, "Si": 54}, "density_g_per_cm3": 2.385, "youngs_modulus_gpa": 166.436, "mean_coordination": 3.52, "mean_bond_length_angstrom": 1.885, "formation_energy_ev_per_atom": -0.735, "pressure_gpa": -3.499, "bulk_modulus_gpa": 96.554, "shear_modulus_gpa": 68.622, "failures": [], "structure_from_the_learned_potential": {"cubic_cell_side_angstrom": 11.459, "positions_angstrom": {"N": [[6.305, 0.268, 9.879], [4.463, 4.592, 4.265], [7.253, 6.742, 0.997], [4.139, 9.487, 1.131], [4.769, 7.111, 11.251], [6.124, 0.159, 1.255], [1.472, 11.211, 7.506], [5.838, 2.456, 2.941], [0.655, 3.925, 1.222], [6.105, 11.458, 4.098], [6.653, 9.124, 2.52], [1.538, 2.25, 4.126], [11.296, 6.639, 1.415], [2.816, 4.945, 11.135], [10.964, 10.978, 0.647], [1.372, 1.288, 1.505], [5.594, 2.218, 5.646], [1.649, 0.256, 10.5], [3.26, 3.176, 2.051], [8.088, 2.205, 1.436], [4.863, 7.001, 2.643], [10.38, 2.112, 11.403], [9.538, 6.909, 10.752], [3.626, 0.475, 2.805], [3.331, 2.705, 6.406], [3.095, 7.16, 4.84], [5.323, 4.664, 1.378], [1.598, 9.454, 5.264], [10.551, 1.871, 2.75], [4.115, 9.446, 3.859], [1.779, 8.382, 2.625], [5.351, 4.391, 7.31], [6.673, 9.267, 11.292], [3.203, 8.758, 7.327], [4.301, 9.625, 9.74], [10.717, 0.079, 9.273], [8.223, 2.004, 4.313], [5.066, 0.608, 7.841], [8.662, 11.232, 11.309], [9.396, 4.625, 0.792], [8.615, 11.217, 2.632], [2.746, 5.639, 7.202], [3.61, 11.379, 5.676], [2.403, 5.715, 2.507], [1.357, 9.239, 9.448], [9.193, 8.82, 1.277]], "Si": [[8.923, 3.069, 0.19], [6.951, 10.788, 2.773], [11.305, 1.789, 4.343], [3.515, 6.398, 10.236], [5.555, 6.319, 1.189], [2.537, 7.267, 6.528], [2.982, 8.64, 9.046], [9.443, 10.51, 1.262], [10.57, 5.172, 7.712], [2.207, 9.126, 1.121], [0.008, 2.321, 1.32], [1.018, 6.779, 2.672], [9.42, 2.98, 5.26], [6.406, 1.968, 1.384], [4.753, 3.729, 2.741], [0.401, 8.199, 6.203], [3.494, 3.524, 10.196], [1.205, 11.245, 0.672], [3.703, 6.086, 3.664], [5.509, 3.554, 11.429], [7.517, 8.42, 1.142], [4.981, 8.689, 2.634], [7.373, 4.123, 10.179], [10.41, 7.865, 0.457], [10.173, 0.469, 10.853], [0.089, 6.336, 4.794], [0.363, 0.873, 6.552], [5.011, 8.829, 11.089], [3.192, 1.064, 10.684], [4.236, 11.402, 1.235], [2.509, 10.211, 6.497], [4.354, 11.1, 4.159], [0.92, 10.895, 9.134], [2.319, 4.466, 1.322], [4.679, 11.334, 9.366], [9.515, 5.395, 5.481], [0.915, 8.136, 10.725], [6.808, 3.509, 8.021], [6.704, 1.097, 8.361], [2.469, 1.791, 2.72], [7.018, 10.962, 11.176], [8.365, 5.816, 11.428], [6.518, 1.71, 4.337], [11.04, 5.113, 0.575], [1.715, 2.76, 5.829], [1.156, 4.976, 6.511], [4.33, 1.273, 6.463], [9.928, 0.953, 7.943], [4.676, 3.715, 5.816], [8.897, 1.506, 2.791], [2.572, 8.675, 4.132], [3.954, 4.959, 8.308], [11.02, 6.146, 9.927], [9.212, 3.19, 7.573]]}}, "structure_relaxed_by_dft": {"cubic_cell_side_angstrom": 11.459, "positions_angstrom": {"N": [[6.325, 0.259, 9.879], [4.466, 4.595, 4.274], [7.251, 6.736, 0.999], [4.137, 9.492, 1.138], [4.773, 7.115, 11.27], [6.122, 0.159, 1.257], [1.443, 11.239, 7.489], [5.848, 2.462, 2.946], [0.663, 3.915, 1.206], [6.117, 0.018, 4.1], [6.656, 9.124, 2.532], [1.541, 2.22, 4.133], [11.315, 6.642, 1.408], [2.84, 4.95, 11.16], [10.968, 10.965, 0.664], [1.376, 1.264, 1.511], [5.615, 2.225, 5.653], [1.635, 0.262, 10.501], [3.258, 3.164, 2.07], [8.095, 2.2, 1.428], [4.86, 7.0, 2.648], [10.384, 2.104, 11.405], [9.534, 6.908, 10.74], [3.637, 0.466, 2.796], [3.346, 2.685, 6.389], [3.088, 7.181, 4.84], [5.304, 4.657, 1.376], [1.589, 9.489, 5.251], [10.567, 1.863, 2.748], [4.126, 9.454, 3.865], [1.79, 8.372, 2.624], [5.362, 4.378, 7.337], [6.677, 9.265, 11.316], [3.204, 8.796, 7.312], [4.312, 9.64, 9.75], [10.701, 0.075, 9.277], [8.25, 2.04, 4.305], [5.095, 0.601, 7.84], [8.668, 11.217, 11.328], [9.412, 4.627, 0.781], [8.619, 11.222, 2.64], [2.738, 5.638, 7.183], [3.623, 11.394, 5.674], [2.398, 5.711, 2.527], [1.383, 9.261, 9.438], [9.204, 8.807, 1.291]], "Si": [[8.933, 3.069, 0.188], [6.964, 10.784, 2.795], [11.307, 1.752, 4.355], [3.548, 6.372, 10.24], [5.557, 6.311, 1.204], [2.456, 7.296, 6.514], [3.0, 8.681, 9.018], [9.45, 10.5, 1.278], [10.566, 5.143, 7.623], [2.217, 9.103, 1.123], [0.014, 2.313, 1.324], [0.995, 6.762, 2.724], [9.478, 3.077, 5.252], [6.414, 1.971, 1.389], [4.747, 3.725, 2.754], [0.325, 8.277, 6.206], [3.478, 3.516, 10.214], [1.205, 11.229, 0.677], [3.692, 6.094, 3.68], [5.503, 3.549, 11.435], [7.527, 8.41, 1.165], [4.99, 8.683, 2.659], [7.356, 4.109, 10.193], [10.421, 7.858, 0.45], [10.177, 0.459, 10.862], [0.065, 6.325, 4.848], [0.269, 0.828, 6.514], [5.016, 8.829, 11.099], [3.161, 1.092, 10.653], [4.242, 11.394, 1.232], [2.503, 10.241, 6.485], [4.369, 11.105, 4.165], [0.902, 10.911, 9.116], [2.322, 4.462, 1.349], [4.698, 11.358, 9.368], [9.36, 5.509, 5.424], [0.913, 8.157, 10.696], [6.854, 3.496, 8.026], [6.787, 1.029, 8.322], [2.462, 1.778, 2.732], [7.028, 10.957, 11.18], [8.364, 5.814, 11.431], [6.549, 1.731, 4.348], [11.062, 5.118, 0.556], [1.714, 2.74, 5.837], [1.179, 4.934, 6.445], [4.358, 1.272, 6.47], [9.797, 0.896, 7.946], [4.686, 3.715, 5.828], [8.911, 1.517, 2.795], [2.57, 8.694, 4.134], [3.944, 4.952, 8.285], [10.971, 6.124, 9.882], [9.226, 3.175, 7.572]]}}, "run_times": ["melt and quenches on learned NEPs in LAMMPS, and an anneal on PET-MAD-S 1.6, 6 runs (100 atoms): 4,054 to 4,363 s each on 4 vCPUs (AMD EPYC).", "r²SCAN+rVV10 relaxation in VASP, 6 runs (100 atoms): 548 to 726 s each on 16 vCPUs (AMD EPYC).", "r²SCAN response to a field in VASP, 4 runs (100 atoms): 944 to 2,014 s each on 16 vCPUs (AMD EPYC, Intel Xeon).", "r²SCAN response to a field in VASP (again, by damped steps, as the Born charges had missed their sum rule), 4 runs (100 atoms): 3,948 to 5,540 s each on 16 vCPUs (AMD EPYC).", "r²SCAN+rVV10 force constants in VASP, 4 runs (100 atoms): 795 to 1,900 s each on 16 vCPUs (AMD EPYC).", "r²SCAN+rVV10 elastic constants in VASP, 6 runs (100 atoms): 796 to 1,390 s each on 16 vCPUs (AMD EPYC).", "HSE06 levels in VASP, 4 runs (100 atoms): 101 to 151 s each on 16 vCPUs (AMD EPYC).", "r²SCAN optical spectrum in VASP, 4 runs (100 atoms): 375 to 786 s each on 16 vCPUs (AMD EPYC)."]}